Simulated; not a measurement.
{"series": "A free film of monoclinic (P2₁/c) Hf0.5Zr0.5O2 with (011) faces, 8 layers of cations thick, at its crystal's own lattice, bare", "what_changes": "the cell, in which a larger one allows more reconstructions", "about": "These values are gathered from the members' own records, and the series may have further members that aren't given here. A pair of members is compared in the methods that have both. The methods disagree on it if two put it in opposite orders, each by more than any stated margin, and it's otherwise too close to tell if one is within that margin. Signs are counted likewise. A percentage is null where the mean size is within the margin. Agreement between methods doesn't show that they're right.", "quantities": [{"quantity": "the mean surface energy of its two faces, in J/m²", "methods_and_checks": ["Single points, in VASP unless another code is named, on r²SCAN+rVV10 structures that the learned potential PET-MAD searched, at 0 K with static nuclei. One-shot HSE06 is HSE06's energy and levels on r²SCAN+rVV10's orbitals, without self-consistency. r²SCAN+rVV10's bare surface energies, as means over Wulff shapes, against 17 measured on oxides, nearly all by calorimetry on powders: 28% off on average (our mark is 25%), and 7 are too large in size; the changes between them are 79% off (mark 50%), and 37 of 49 go the right way. This missed our marks. The measurements disagree too: monoclinic ZrO2 has 3.45 J/m² by its heat of solution (Radha et al., 2009), and 1.93 by that of adsorbing water (Drazin and Castro, 2015). r²SCAN+rVV10's shifts of the outer atoms, against 18 from diffraction on TiO2, Al2O3, MgO and ZnO: 64% off on average (our mark is 40%), and 12 are too large in size; 16 of 18 have the right sign. This missed our marks. A search with twice the effort, from another seed, found a lower form, by over 0.02 J/m², in 0 of 40 bare films that keep their phase. The largest gain was 0.00 J/m², or 0% of their mean surface energy. The records give the forms so found, but a film with no such start may have missed as much."], "members": [{"member": "1×1", "r²SCAN+rVV10": 1.888, "r²SCAN": 1.666, "PBEsol": 1.559, "LDA": 1.757, "one-shot HSE06": 1.547, "HSE06": 1.544}, {"member": "1×2", "r²SCAN+rVV10": 1.888, "r²SCAN": 1.666, "PBEsol": 1.559, "LDA": 1.757, "one-shot HSE06": 1.546}, {"member": "2×1", "r²SCAN+rVV10": 1.888, "r²SCAN": 1.666, "PBEsol": 1.559, "LDA": 1.757, "one-shot HSE06": 1.547}], "agreement": {"margin": 0.02, "all methods": {"on_each_member's_sign": {"agree": 3, "disagree": 0}, "on_each_pair's_order": {"agree": 0, "disagree": 0, "too_close_to_tell": 3}}, "r²SCAN against r²SCAN+rVV10": {"on_each_member's_sign": {"agree": 3, "disagree": 0}, "on_each_pair's_order": {"agree": 0, "disagree": 0, "too_close_to_tell": 3}, "mean_difference": -0.222, "mean_absolute_difference_as_percent_of_the_mean_size": 11.8, "mean_absolute_difference_in_changes_between_members_as_percent_of_their_mean_size": null}, "PBEsol against r²SCAN+rVV10": {"on_each_member's_sign": {"agree": 3, "disagree": 0}, "on_each_pair's_order": {"agree": 0, "disagree": 0, "too_close_to_tell": 3}, "mean_difference": -0.329, "mean_absolute_difference_as_percent_of_the_mean_size": 17.4, "mean_absolute_difference_in_changes_between_members_as_percent_of_their_mean_size": null}, "LDA against r²SCAN+rVV10": {"on_each_member's_sign": {"agree": 3, "disagree": 0}, "on_each_pair's_order": {"agree": 0, "disagree": 0, "too_close_to_tell": 3}, "mean_difference": -0.131, "mean_absolute_difference_as_percent_of_the_mean_size": 6.9, "mean_absolute_difference_in_changes_between_members_as_percent_of_their_mean_size": null}, "one-shot HSE06 against r²SCAN+rVV10": {"on_each_member's_sign": {"agree": 3, "disagree": 0}, "on_each_pair's_order": {"agree": 0, "disagree": 0, "too_close_to_tell": 3}, "mean_difference": -0.341, "mean_absolute_difference_as_percent_of_the_mean_size": 18.1, "mean_absolute_difference_in_changes_between_members_as_percent_of_their_mean_size": null}}}, {"quantity": "the film's energy over the compound's usual crystal, in meV per cation", "methods_and_checks": ["Single points, in VASP unless another code is named, on r²SCAN+rVV10 structures that the learned potential PET-MAD searched, at 0 K with static nuclei. One-shot HSE06 is HSE06's energy and levels on r²SCAN+rVV10's orbitals, without self-consistency. r²SCAN+rVV10's bare surface energies, as means over Wulff shapes, against 17 measured on oxides, nearly all by calorimetry on powders: 28% off on average (our mark is 25%), and 7 are too large in size; the changes between them are 79% off (mark 50%), and 37 of 49 go the right way. This missed our marks. The measurements disagree too: monoclinic ZrO2 has 3.45 J/m² by its heat of solution (Radha et al., 2009), and 1.93 by that of adsorbing water (Drazin and Castro, 2015). r²SCAN+rVV10's shifts of the outer atoms, against 18 from diffraction on TiO2, Al2O3, MgO and ZnO: 64% off on average (our mark is 40%), and 12 are too large in size; 16 of 18 have the right sign. This missed our marks. A search with twice the effort, from another seed, found a lower form, by over 0.02 J/m², in 0 of 40 bare films that keep their phase. The largest gain was 0.00 J/m², or 0% of their mean surface energy. The records give the forms so found, but a film with no such start may have missed as much."], "members": [{"member": "1×1", "r²SCAN+rVV10": 553.8, "r²SCAN": 488.7, "PBEsol": 457.2, "LDA": 515.3, "one-shot HSE06": 453.7, "HSE06": 453.0}, {"member": "1×2", "r²SCAN+rVV10": 553.7, "r²SCAN": 488.6, "PBEsol": 457.1, "LDA": 515.4, "one-shot HSE06": 453.5}, {"member": "2×1", "r²SCAN+rVV10": 553.7, "r²SCAN": 488.6, "PBEsol": 457.1, "LDA": 515.3, "one-shot HSE06": 453.6}], "agreement": {"margin": 3.0, "all methods": {"on_each_member's_sign": {"agree": 3, "disagree": 0}, "on_each_pair's_order": {"agree": 0, "disagree": 0, "too_close_to_tell": 3}}, "r²SCAN against r²SCAN+rVV10": {"on_each_member's_sign": {"agree": 3, "disagree": 0}, "on_each_pair's_order": {"agree": 0, "disagree": 0, "too_close_to_tell": 3}, "mean_difference": -65.1, "mean_absolute_difference_as_percent_of_the_mean_size": 11.8, "mean_absolute_difference_in_changes_between_members_as_percent_of_their_mean_size": null}, "PBEsol against r²SCAN+rVV10": {"on_each_member's_sign": {"agree": 3, "disagree": 0}, "on_each_pair's_order": {"agree": 0, "disagree": 0, "too_close_to_tell": 3}, "mean_difference": -96.6, "mean_absolute_difference_as_percent_of_the_mean_size": 17.4, "mean_absolute_difference_in_changes_between_members_as_percent_of_their_mean_size": null}, "LDA against r²SCAN+rVV10": {"on_each_member's_sign": {"agree": 3, "disagree": 0}, "on_each_pair's_order": {"agree": 0, "disagree": 0, "too_close_to_tell": 3}, "mean_difference": -38.4, "mean_absolute_difference_as_percent_of_the_mean_size": 6.9, "mean_absolute_difference_in_changes_between_members_as_percent_of_their_mean_size": null}, "one-shot HSE06 against r²SCAN+rVV10": {"on_each_member's_sign": {"agree": 3, "disagree": 0}, "on_each_pair's_order": {"agree": 0, "disagree": 0, "too_close_to_tell": 3}, "mean_difference": -100.0, "mean_absolute_difference_as_percent_of_the_mean_size": 18.1, "mean_absolute_difference_in_changes_between_members_as_percent_of_their_mean_size": null}}}, {"quantity": "the film's gap, in eV", "methods_and_checks": ["Single points, in VASP unless another code is named, on r²SCAN+rVV10 structures that the learned potential PET-MAD searched, at 0 K with static nuclei. One-shot HSE06 is HSE06's energy and levels on r²SCAN+rVV10's orbitals, without self-consistency. The crystals' ionisation energies in HSE06, one-shot or self-consistent, against 9 from photoemission on oxides and GaN: 7% off on average (our mark is 10%), and 3 are too large in size; the changes between them are 71% off (mark 50%), and 24 of 27 go the right way. This missed our marks. A search with twice the effort, from another seed, found a lower form, by over 0.02 J/m², in 0 of 40 bare films that keep their phase. The largest gain was 0.00 J/m², or 0% of their mean surface energy. The records give the forms so found, but a film with no such start may have missed as much. One-shot gaps are wider than self-consistent ones by 10% in TiO2, 32% in CeO2, and within 5% of them in our other compounds that had both."], "members": [{"member": "1×1", "r²SCAN+rVV10": 4.2, "one-shot HSE06": 5.4, "HSE06": 5.27}, {"member": "1×2", "r²SCAN+rVV10": 4.21, "one-shot HSE06": 5.4}, {"member": "2×1", "r²SCAN+rVV10": 4.21, "one-shot HSE06": 5.4}], "agreement": {"margin": 0.05, "all methods": {"on_each_member's_sign": {"agree": 3, "disagree": 0}, "on_each_pair's_order": {"agree": 0, "disagree": 0, "too_close_to_tell": 3}}, "one-shot HSE06 against r²SCAN+rVV10": {"on_each_member's_sign": {"agree": 3, "disagree": 0}, "on_each_pair's_order": {"agree": 0, "disagree": 0, "too_close_to_tell": 3}, "mean_difference": 1.19, "mean_absolute_difference_as_percent_of_the_mean_size": 28.4, "mean_absolute_difference_in_changes_between_members_as_percent_of_their_mean_size": null}}}, {"quantity": "the crystal's ionisation energy through the film's faces, as their mean, in eV", "methods_and_checks": ["Single points, in VASP unless another code is named, on r²SCAN+rVV10 structures that the learned potential PET-MAD searched, at 0 K with static nuclei. One-shot HSE06 is HSE06's energy and levels on r²SCAN+rVV10's orbitals, without self-consistency. The crystals' ionisation energies in HSE06, one-shot or self-consistent, against 9 from photoemission on oxides and GaN: 7% off on average (our mark is 10%), and 3 are too large in size; the changes between them are 71% off (mark 50%), and 24 of 27 go the right way. This missed our marks. A search with twice the effort, from another seed, found a lower form, by over 0.02 J/m², in 0 of 40 bare films that keep their phase. The largest gain was 0.00 J/m², or 0% of their mean surface energy. The records give the forms so found, but a film with no such start may have missed as much. One-shot gaps are wider than self-consistent ones by 10% in TiO2, 32% in CeO2, and within 5% of them in our other compounds that had both."], "members": [{"member": "1×1", "r²SCAN+rVV10": 6.31, "one-shot HSE06": 7.04, "HSE06": 6.97}, {"member": "1×2", "r²SCAN+rVV10": 6.32, "one-shot HSE06": 7.05}, {"member": "2×1", "r²SCAN+rVV10": 6.32, "one-shot HSE06": 7.05}], "agreement": {"margin": 0.05, "all methods": {"on_each_member's_sign": {"agree": 3, "disagree": 0}, "on_each_pair's_order": {"agree": 0, "disagree": 0, "too_close_to_tell": 3}}, "one-shot HSE06 against r²SCAN+rVV10": {"on_each_member's_sign": {"agree": 3, "disagree": 0}, "on_each_pair's_order": {"agree": 0, "disagree": 0, "too_close_to_tell": 3}, "mean_difference": 0.73, "mean_absolute_difference_as_percent_of_the_mean_size": 11.6, "mean_absolute_difference_in_changes_between_members_as_percent_of_their_mean_size": null}}}, {"quantity": "the mean surface stress, in N/m", "methods_and_checks": ["Single points, in VASP unless another code is named, on r²SCAN+rVV10 structures that the learned potential PET-MAD searched, at 0 K with static nuclei. One-shot HSE06 is HSE06's energy and levels on r²SCAN+rVV10's orbitals, without self-consistency. It hasn't been checked against measurements. A search with twice the effort, from another seed, found a lower form, by over 0.02 J/m², in 0 of 40 bare films that keep their phase. The largest gain was 0.00 J/m², or 0% of their mean surface energy. The records give the forms so found, but a film with no such start may have missed as much."], "members": [{"member": "1×1", "r²SCAN+rVV10": 0.25}, {"member": "1×2", "r²SCAN+rVV10": 0.27}, {"member": "2×1", "r²SCAN+rVV10": 0.27}]}]}